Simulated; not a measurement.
{"material": "amorphous Sc₀.₈Mg₀.₂O₁.₄ on 4H-SiC", "family": "amorphous insulators on GaN and silicon carbide", "design": {"channel": "4H-SiC", "host": "Sc", "guest": "Mg", "share": 0.2, "nitrogen": 0}, "what": "one cell of amorphous Sc₀.₈Mg₀.₂O₁.₄", "formula": "Mg9Sc36O63", "method": "Quenched from the melt with the learned potential PET-MAD, which also gave the vibrations, and relaxed with its cell in r²SCAN (our DFT code). The gap with vibrations is from one snapshot, so its difference from the gap at rest is noisy. A gap is at Γ. It passes over one filled level for every 20 anions, and up to as many empty ones that are spread over fewer than ten atoms. Our DFT code is version 0.2.0, and VASP is version 6.6.1, in our patched build r10. PET-MAD gives forces in two ways, as the gradient of its energy and by a quicker direct prediction, which needn't agree with it. This cell was quenched with the gradient, and the glasses in the method's own check against measurements with the direct forces. The optical permittivity is from r²SCAN in VASP.", "check_against_measurements": {"summary": "Barriers for holes were compared with 18 photoemission values from three groups, mostly of simple oxides on GaN. A change of insulator within one group's values was 0.63 eV off, against 1.03 eV for predicting no change, but among the metal oxides alone it was hardly better than predicting no change. Barriers for electrons failed the same check (1.6 eV off, no better than no change), and oxynitrides, the interface's own dipole and the other properties are unchecked.", "properties": {"barrier for holes": {"bar": "missed, with an error in a change of 0.63 eV, where 0.5 was allowed and predicting no change gives 1.03", "least_change_taken_as_resolved": "0.65 eV"}}, "failed": {"barrier for electrons": "an error in a change of 1.63 eV, against a bar of 0.50 and 1.60 for predicting no change"}}, "known_limit": "Against 12 measured cases on GaN and SiC, ten of this method's conduction edges were within about 0.8 eV, as often high as low. MgO's was about 3 eV too low, and that of an oxide of Al and Ti 1.5 eV too high. So a change in the barrier for electrons between insulators was no better than predicting none.", "caveats": ["By our own rule, a cell is partly crystallised if its cations' strongest Bragg peak is over half a perfect crystal's. Glassy ones have 0.15 to 0.4 of it, and some lie between.", "The hybrid's gaps of these glasses can miss those of real films by about 2 eV either way. Silica's is 9.9 eV against a measured 8.9 (Afanas'ev and Stesmans, 2000), and MgO's barriers on GaN are 2.3 eV for holes and 0.1 for electrons, against a measured 1.2 and 2.8 (Supardan and colleagues, 2019)."], "quench_ps": 14.1, "partly_crystallised": false, "density_g_cm3": 3.504, "optical_permittivity_zz": 3.961, "gap_ev": {"r2scan": 4.374, "hse06": 5.531, "dielectric_dependent_pbe0": 6.309, "dielectric_dependent_pbe0_with_vibrations": 6.036}, "cations": {"Mg": {"anions_around": 5.0, "median_bond_angstrom": 2.03}, "Sc": {"anions_around": 5.667, "median_bond_angstrom": 2.09}}, "largest_force_left_ev_angstrom": 0.034, "structure_from_learned_potential": {"lattice_angstrom": [[11.056, 0.0, 0.0], [0.0, 11.056, 0.0], [0.0, 0.0, 11.056]], "sites_fractional": [["O", 0.8449, 0.0191, 0.8755], ["Mg", 0.6223, 0.2163, 0.7686], ["O", 0.1132, 0.588, 0.3968], ["O", 0.917, 0.1294, 0.1234], ["Sc", 0.4957, 0.0676, 0.0092], ["Mg", 0.7081, 0.6455, 0.3843], ["O", 0.0368, 0.205, 0.8656], ["Sc", 0.6322, 0.8893, 0.543], ["Mg", 0.159, 0.0205, 0.647], ["O", 0.5681, 0.3573, 0.8658], ["O", 0.1655, 0.9869, 0.0519], ["Sc", 0.211, 0.1549, 0.945], ["Sc", 0.8101, 0.2056, 0.2513], ["O", 0.9089, 0.8729, 0.0991], ["O", 0.6588, 0.16, 0.041], ["O", 0.428, 0.0171, 0.1878], ["Sc", 0.5602, 0.8803, 0.8219], ["Sc", 0.871, 0.5378, 0.9011], ["O", 0.7267, 0.0417, 0.2432], ["O", 0.2409, 0.3305, 0.8664], ["O", 0.3746, 0.5199, 0.9234], ["O", 0.8786, 0.9993, 0.6172], ["O", 0.9351, 0.7431, 0.6244], ["O", 0.1994, 0.716, 0.9147], ["O", 0.702, 0.3556, 0.2308], ["Sc", 0.1118, 0.3287, 0.7416], ["Sc", 0.051, 0.2242, 0.4555], ["O", 0.6904, 0.5687, 0.0084], ["O", 0.6434, 0.8936, 0.9965], ["O", 0.276, 0.8921, 0.3138], ["O", 0.6375, 0.062, 0.4907], ["O", 0.1696, 0.7435, 0.1536], ["O", 0.2898, 0.8057, 0.7044], ["Sc", 0.5654, 0.0452, 0.324], ["Sc", 0.4756, 0.5748, 0.5199], ["Sc", 0.8544, 0.4097, 0.6468], ["Sc", 0.1135, 0.7426, 0.6783], ["O", 0.5528, 0.5641, 0.3447], ["O", 0.65, 0.7559, 0.2295], ["O", 0.0176, 0.3994, 0.5413], ["Sc", 0.3728, 0.2537, 0.5111], ["O", 0.4836, 0.9129, 0.6495], ["Sc", 0.3358, 0.6463, 0.789], ["Sc", 0.5196, 0.3868, 0.294], ["O", 0.7851, 0.2389, 0.6858], ["O", 0.304, 0.0634, 0.5196], ["O", 0.6112, 0.6922, 0.5392], ["O", 0.8531, 0.6203, 0.286], ["Sc", 0.8849, 0.868, 0.7804], ["Mg", 0.2365, 0.8982, 0.8583], ["O", 0.7828, 0.8143, 0.4411], ["Sc", 0.0257, 0.7418, 0.0213], ["Sc", 0.2095, 0.4763, 0.512], ["Mg", 0.9731, 0.2628, 0.0183], ["O", 0.5524, 0.0656, 0.828], ["O", 0.7104, 0.8291, 0.7189], ["Sc", 0.1409, 0.3684, 0.2244], ["Sc", 0.9225, 0.1251, 0.7549], ["O", 0.4597, 0.529, 0.6996], ["Sc", 0.9421, 0.8767, 0.4975], ["O", 0.4219, 0.7262, 0.1331], ["O", 0.0601, 0.1696, 0.6283], ["Sc", 0.5832, 0.5405, 0.8496], ["Sc", 0.3897, 0.3665, 0.7703], ["O", 0.8756, 0.2036, 0.4164], ["O", 0.8331, 0.373, 0.0099], ["O", 0.9973, 0.8641, 0.3194], ["Sc", 0.3458, 0.8648, 0.5288], ["Sc", 0.0349, 0.9996, 0.1821], ["O", 0.4553, 0.2009, 0.3513], ["O", 0.3556, 0.6927, 0.4514], ["Mg", 0.7825, 0.1302, 0.54], ["O", 0.5163, 0.7086, 0.8724], ["O", 0.4895, 0.387, 0.126], ["O", 0.2029, 0.5801, 0.6675], ["Sc", 0.6427, 0.3366, 0.0402], ["Mg", 0.3388, 0.3673, 0.0309], ["Sc", 0.8376, 0.4929, 0.1574], ["Mg", 0.8284, 0.8111, 0.2572], ["Sc", 0.2905, 0.0724, 0.3291], ["Sc", 0.2854, 0.6227, 0.0582], ["O", 0.3773, 0.1947, 0.9989], ["O", 0.9672, 0.4379, 0.782], ["O", 0.7445, 0.5343, 0.7539], ["Sc", 0.7645, 0.6719, 0.6332], ["Sc", 0.7783, 0.0109, 0.0466], ["O", 0.3916, 0.9177, 0.955], ["O", 0.8039, 0.5297, 0.5145], ["Sc", 0.9505, 0.514, 0.402], ["O", 0.1118, 0.0995, 0.3207], ["O", 0.26, 0.3416, 0.6318], ["O", 0.9205, 0.7148, 0.8702], ["O", 0.26, 0.0649, 0.7873], ["Mg", 0.4181, 0.0706, 0.7078], ["Sc", 0.312, 0.8888, 0.1178], ["O", 0.1999, 0.314, 0.3912], ["O", 0.0681, 0.9067, 0.7675], ["O", 0.9593, 0.391, 0.2605], ["Sc", 0.5985, 0.7298, 0.0565], ["O", 0.3996, 0.4248, 0.454], ["O", 0.1393, 0.2594, 0.089], ["Sc", 0.1501, 0.7628, 0.3391], ["Sc", 0.4802, 0.7373, 0.3066], ["O", 0.4736, 0.2365, 0.6629], ["O", 0.1373, 0.8508, 0.5252], ["O", 0.2538, 0.4781, 0.1491], ["O", 0.9651, 0.5774, 0.0566], ["O", 0.5026, 0.8885, 0.406]]}, "structure_after_r2scan": {"lattice_angstrom": [[11.038, 0.281, 0.127], [0.281, 11.068, -0.115], [0.127, -0.115, 11.045]], "sites_fractional": [["O", 0.8394, 0.0212, 0.8772], ["Mg", 0.6191, 0.2163, 0.7666], ["O", 0.1179, 0.5961, 0.4051], ["O", 0.9088, 0.1215, 0.1284], ["Sc", 0.4984, 0.071, 0.0193], ["Mg", 0.7051, 0.6456, 0.3847], ["O", 0.0375, 0.1969, 0.8668], ["Sc", 0.6305, 0.8897, 0.5475], ["Mg", 0.1565, 0.0217, 0.6449], ["O", 0.566, 0.3559, 0.8704], ["O", 0.164, 0.9853, 0.0487], ["Sc", 0.215, 0.157, 0.9527], ["Sc", 0.7918, 0.1906, 0.2547], ["O", 0.9084, 0.8675, 0.0993], ["O", 0.658, 0.1597, 0.0625], ["O", 0.4251, 0.0186, 0.1945], ["Sc", 0.5535, 0.8842, 0.8251], ["Sc", 0.8714, 0.5347, 0.8992], ["O", 0.7296, 0.0185, 0.2485], ["O", 0.2477, 0.3262, 0.8666], ["O", 0.3761, 0.5222, 0.9165], ["O", 0.8736, 0.9987, 0.6188], ["O", 0.9388, 0.7413, 0.6244], ["O", 0.2021, 0.7211, 0.917], ["O", 0.7105, 0.3599, 0.2283], ["Sc", 0.1143, 0.3117, 0.7454], ["Sc", 0.0438, 0.2256, 0.4473], ["O", 0.6912, 0.569, 0.9995], ["O", 0.6406, 0.8949, 0.9973], ["O", 0.2761, 0.8929, 0.3086], ["O", 0.6377, 0.059, 0.493], ["O", 0.1675, 0.7449, 0.1539], ["O", 0.2888, 0.8123, 0.7052], ["Sc", 0.5634, 0.0398, 0.3275], ["Sc", 0.4693, 0.5815, 0.518], ["Sc", 0.8566, 0.4058, 0.6405], ["Sc", 0.1183, 0.7498, 0.6729], ["O", 0.5521, 0.5674, 0.3477], ["O", 0.6459, 0.7566, 0.2282], ["O", 0.0251, 0.4014, 0.5287], ["Sc", 0.3799, 0.2538, 0.5012], ["O", 0.4797, 0.9199, 0.6548], ["Sc", 0.3414, 0.6571, 0.7917], ["Sc", 0.5267, 0.392, 0.2924], ["O", 0.7837, 0.2407, 0.6879], ["O", 0.3069, 0.0662, 0.5123], ["O", 0.606, 0.6924, 0.5448], ["O", 0.8513, 0.6209, 0.2819], ["Sc", 0.8805, 0.8656, 0.7814], ["Mg", 0.2274, 0.9064, 0.8629], ["O", 0.7812, 0.8064, 0.4484], ["Sc", 0.025, 0.733, 0.0195], ["Sc", 0.2063, 0.4785, 0.5195], ["Mg", 0.9666, 0.2476, 0.0219], ["O", 0.5494, 0.0724, 0.8345], ["O", 0.7086, 0.8317, 0.7202], ["Sc", 0.1524, 0.3606, 0.2205], ["Sc", 0.9212, 0.1208, 0.7563], ["O", 0.4656, 0.5306, 0.6958], ["Sc", 0.9396, 0.8737, 0.4985], ["O", 0.4218, 0.7256, 0.1288], ["O", 0.0526, 0.1706, 0.622], ["Sc", 0.5843, 0.5377, 0.8458], ["Sc", 0.3841, 0.3776, 0.7592], ["O", 0.8661, 0.2074, 0.4162], ["O", 0.837, 0.3715, 0.0069], ["O", 0.9937, 0.858, 0.3212], ["Sc", 0.349, 0.8732, 0.53], ["Sc", 0.0308, 0.9883, 0.1819], ["O", 0.4911, 0.2159, 0.3516], ["O", 0.3522, 0.704, 0.4465], ["Mg", 0.7785, 0.1312, 0.5419], ["O", 0.5154, 0.7104, 0.8707], ["O", 0.4983, 0.4, 0.1239], ["O", 0.216, 0.5862, 0.6664], ["Sc", 0.6515, 0.3386, 0.0399], ["Mg", 0.3593, 0.3721, 0.0207], ["Sc", 0.8499, 0.4849, 0.1612], ["Mg", 0.821, 0.8154, 0.2607], ["Sc", 0.2739, 0.0772, 0.3288], ["Sc", 0.2867, 0.6221, 0.0598], ["O", 0.3726, 0.1965, 0.0206], ["O", 0.9701, 0.4303, 0.7734], ["O", 0.7479, 0.5329, 0.7495], ["Sc", 0.7646, 0.672, 0.6308], ["Sc", 0.777, 0.0032, 0.0486], ["O", 0.3921, 0.9265, 0.9539], ["O", 0.8059, 0.5295, 0.5113], ["Sc", 0.9562, 0.526, 0.4014], ["O", 0.095, 0.0858, 0.3235], ["O", 0.2566, 0.3379, 0.6282], ["O", 0.9201, 0.7127, 0.8704], ["O", 0.2538, 0.0691, 0.7854], ["Mg", 0.4153, 0.0802, 0.714], ["Sc", 0.3135, 0.8915, 0.1162], ["O", 0.2178, 0.2752, 0.3754], ["O", 0.0617, 0.9124, 0.7668], ["O", 0.9753, 0.3972, 0.2677], ["Sc", 0.6002, 0.7298, 0.0537], ["O", 0.3892, 0.4317, 0.4534], ["O", 0.1254, 0.2491, 0.0931], ["Sc", 0.1569, 0.7643, 0.3412], ["Sc", 0.4761, 0.7418, 0.3036], ["O", 0.4738, 0.2392, 0.6603], ["O", 0.1369, 0.8604, 0.5256], ["O", 0.2546, 0.4727, 0.1399], ["O", 0.9682, 0.5703, 0.0513], ["O", 0.5024, 0.8883, 0.4108]]}, "run_times": ["r²SCAN and HSE06 on the channel's crystal in our DFT code (8 atoms): 8 s on 16 vCPUs (Intel Xeon).", "melt and quench of the insulator on the channel with PET-MAD, 10 runs (288 atoms): 743 to 9,118 s each on 16 vCPUs (AMD EPYC, Intel Xeon).", "r²SCAN relaxation of the stack in our DFT code, 10 runs (384 atoms): 229 to 581 s each on 16 vCPUs (AMD EPYC, Intel Xeon).", "melt, quench and vibrations of the glass with PET-MAD, on its energy's gradient, 6 runs (108 atoms): 2,770 to 3,437 s each on 4 vCPUs (AMD EPYC).", "r²SCAN relaxation of the glass in our DFT code, 6 runs (108 atoms): 99 to 221 s each on 16 vCPUs (AMD EPYC, Intel Xeon).", "levels of the glass in our DFT code, once with HSE06 and twice with dielectric-dependent PBE0, 6 runs (108 atoms): 236 to 612 s each on 16 vCPUs (AMD EPYC, Intel Xeon)."]}